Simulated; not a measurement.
{"formula": "Y4Ge7", "space_group": "C222_1", "property": "electric field gradients and quadrupole couplings", "method": {"name": "r²SCAN", "program": "dft", "known_error": "In our tests on 74 crystals, 83 quadrupole couplings of various elements lay typically 10% from the measured ones, and within 25% four times in five, though small ones can be far off."}, "notes": ["The gradients are for atoms at rest. Vzz is the tensor's principal value of largest size. A coupling is the size of eQVzz/h, for the isotope's tabulated quadrupole moment Q (Stone, IAEA, INDC(NDS)-0833, 2021). A site's number counts its element's sites in the structure's order."], "caution": "Some of these results are doubtful; see the notes after them.", "values": {"sites": {"Y1": {"Vzz_1e21_V_per_m2": 2.06, "asymmetry": 0.75}, "Y2": {"Vzz_1e21_V_per_m2": 2.62, "asymmetry": 0.16}, "Y3": {"Vzz_1e21_V_per_m2": -2.21, "asymmetry": 0.25}, "Ge1": {"Vzz_1e21_V_per_m2": -9.03, "asymmetry": 0.37, "Vzz_axis": "at 89° to its shortest bond (to Ge)", "isotope": "73Ge", "quadrupole_coupling_size_MHz": 42.8, "highest_NQR_line_MHz": 7.05}, "Ge2": {"Vzz_1e21_V_per_m2": -11.8, "asymmetry": 0.84, "Vzz_axis": "at 88° to its shortest bond (to Ge)", "isotope": "73Ge", "quadrupole_coupling_size_MHz": 56.1, "highest_NQR_line_MHz": 8.79}, "Ge3": {"Vzz_1e21_V_per_m2": -16.7, "asymmetry": 0.94, "Vzz_axis": "at 90° to its shortest bond (to Ge)", "isotope": "73Ge", "quadrupole_coupling_size_MHz": 79.0, "highest_NQR_line_MHz": 12.2}, "Ge4": {"Vzz_1e21_V_per_m2": -9.96, "asymmetry": 0.58, "Vzz_axis": "at 83° to its shortest bond (to Ge)", "isotope": "73Ge", "quadrupole_coupling_size_MHz": 47.2, "highest_NQR_line_MHz": 7.65}}}, "structure": {"cell": {"a": 5.874, "b": 13.604, "c": 11.762}, "sites": [["Y", "4a", 0.0105, 0, 0], ["Y", "4b", 0, 0.5047, 0.25], ["Y", "8c", 0.24, 0.2451, 0.3808], ["Ge", "4b", 0, 0.0585, 0.25], ["Ge", "8c", 0.017, 0.4105, 0.0109], ["Ge", "8c", 0.1681, 0.1457, 0.6666], ["Ge", "8c", 0.2426, 0.1729, 0.1292]], "relaxed_in": "r²SCAN", "starting_structure": "a guess, made by putting other elements into another crystal's structure, and relaxing or resizing it with learned potentials"}, "ground_state": {"method": "r²SCAN", "program": "dft", "energy_above_hull_meV_per_atom": 15, "magnetic_order": "none"}, "notes_on_the_results": {"notes": ["By Löwdin's projections, Ge2's p orbital along the axis of Vzz holds 1.18 electrons, and the two across it 0.88 each on average; Ge3's p orbital along the axis of Vzz holds 1.18 electrons, and the two across it 0.81 each on average; Ge4's p orbital along the axis of Vzz holds 1.15 electrons, and the two across it 0.90 each on average. These counts move charge from anions to cations, so they compare only between sites with like neighbours, and to about 0.03 electron. In our tests such counts followed large changes of a gradient, but not always those of about 10%.", "At Y1, Y2 and Y3, a coarser mesh of k-points may change the gradient by up to a quarter, or by 0.04 × 10²¹ V/m² where it is small.", "Where the asymmetry is near 1, Vzz's sign and axis say little."]}, "run_times": {"this_property": ["r²SCAN single point with electric field gradients, 2 runs (22 atoms): 38 s (240 k-points) and 54 s (432 k-points) on 16 vCPUs (AMD EPYC).", "r²SCAN single point (22 atoms, 240 k-points): 52 s on 16 vCPUs (AMD EPYC).", "Together these used 38 vCPU-minutes."]}}